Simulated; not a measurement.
{"material": "amorphous SiO₂/largely crystalline HfO₂ with an oxide layer of 50% La and 50% Y", "family": "dipole layers between amorphous silica and largely crystalline hafnia", "design": {"dopant": "Y", "codopant": "La", "share": 50}, "added_cations_1e14_per_cm2": {"La": 3.63, "Y": 3.63}, "method": "Learned potentials made this structure. NEP89 quenched the two films, and PET-MAD relaxed them, and then, with every mass set to 25 u, melted the middle of the stack at 5000 K, held it at 3200 K for 4.5 ps, cooled it to 1400 K in 9 ps and then to 100 K, and relaxed it. r²SCAN at 500 eV (PAW, Γ point, dipole correction) then relaxed it for up to 12 steps, towards 0.12 eV/Å. Atoms tagged 0 stayed where the potentials put them, and those tagged 2 moved as one body. The undoped stacks' and crystalline oxides' values were calculated beforehand in the DFT code, with the same PAW files. A threshold shift is the vacuum step of a blank, which is the same stack with a layer of HfO₂, less this stack's.", "check_against_measurements": "This method missed its check: for six elements, differences between mean shifts were 0.32 V off, where 0.25 was allowed and predicting no change gives 0.44. That supports a large change's direction, and not its size. The other quantities are unchecked. Measured with Y alone, in other stacks: −0.14 V for 0.1 nm of its oxide, and −0.22 V for 0.7 nm (Zheng et al., IEEE Transactions on Electron Devices, 2022).", "limits": "There is no silicon channel, gate metal or fixed charge, and the layer was put at the interface by hand. The potentials have no explicit long-range electrostatics. PET-MAD's energies favour large dipoles more than r²SCAN's do, so it probably exaggerates differences between layers. The slab's free faces can set its gap. The melt's height is fixed by an assumed volume for each oxide, which the added thickness mostly repeats.", "note": "This is one small glass. Its step scatters from glass to glass by 0.6 to 1.2 V, depending on the layer, so only the mean of many is a prediction. A state's shares are as the DFT code divides it among the atoms, and another division would give other shares.", "zero_of_the_shifts": "The blank only adds HfO₂ to HfO₂, which should shift nothing, yet its vacuum step lies 0.26 ± 0.05 V from that of the stack with no layer, for an unknown cause. So the zero of these shifts is unsure by about that much, and those from the blank were mostly more negative than the measured ones.", "threshold_shift_of_all_cells_V": {"mean": -0.47, "standard_error": 0.073, "cells": 127, "mean_from_the_stack_with_no_layer": -0.209}, "r2SCAN": {"vacuum_step_hafnia_less_silica_eV": -0.656, "slab_gap_eV": 4.365, "highest_filled_state_shares": {"Si": 0.01, "O": 0.92, "Hf": 0.02, "Y": 0.01, "La": 0.04}, "lowest_empty_state_shares": {"Si": 0.06, "O": 0.58, "Hf": 0.23, "Y": 0.04, "La": 0.08}, "threshold_shift_V": -1.196, "largest_force_left_eV_per_angstrom": 0.085, "dopants": {"La": {"effective_coordination_number": 5.69, "oxygen_bond_angstrom": 2.449, "share_of_its_oxygens_on_Si": 0.52, "share_of_its_oxygens_on_Hf": 0.48}, "Y": {"effective_coordination_number": 5.53, "oxygen_bond_angstrom": 2.278, "share_of_its_oxygens_on_Si": 0.5, "share_of_its_oxygens_on_Hf": 0.65}}, "Si_O_Si_bridges": 40, "oxygens_on_one_Si": 16, "O_O_bonds": 0}, "structure_from_the_learned_potentials": {"cell_angstrom": [10.5, 10.5, 29.0], "elements": "Si Si Si O O O O O Si O O O O O O O O O Si O Si O O O Si O O O O O Si O Si O O Si Si O Si Si Si O O O Si O O O Si O O Si O Si Si O O O O O O O O Si O O O Si Si O Si Si Hf O O Hf Hf O Hf O O O O O O Hf O Hf O Hf Hf O O Hf Hf O O O O Hf O O Hf O O O O Hf Hf Hf O Hf O O O O O Hf O O O O O Hf O Hf Hf O Hf O O O Hf O Hf O O O O O Hf O O O O Y O O Y La La La La O O O O O Y Y O O O O", "tags": "10100011001001011011010010101011010110001111011001101101000110010101100012212221222112122222121212221112112111221111212111212122111122222121112111111111111111111111", "positions_angstrom": [[5.858, 9.502, 10.613], [5.356, 6.507, 5.707], [5.413, 1.824, 9.054], [4.18, 5.397, 5.546], [1.628, 4.806, 5.475], [1.114, 8.47, 7.641], [4.619, 2.805, 10.128], [6.178, 8.354, 16.559], [8.049, 5.33, 5.919], [6.78, 2.412, 8.372], [0.971, 9.027, 10.053], [6.089, 2.103, 5.855], [2.906, 4.525, 7.77], [3.954, 2.543, 14.636], [0.042, 10.028, 5.843], [8.255, 3.418, 11.357], [7.508, 8.625, 14.411], [6.75, 5.894, 5.114], [3.365, 5.508, 8.942], [7.484, 9.584, 10.978], [1.043, 8.726, 6.049], [5.546, 8.292, 9.557], [2.514, 9.02, 5.49], [9.442, 9.755, 8.175], [0.074, 1.7, 9.423], [4.476, 9.098, 7.393], [4.885, 9.476, 11.879], [7.927, 3.803, 6.428], [2.116, 10.07, 12.354], [8.487, 1.21, 6.624], [9.46, 4.232, 10.656], [8.274, 3.363, 13.954], [0.017, 8.71, 8.799], [10.176, 5.265, 11.663], [3.513, 2.834, 5.834], [1.014, 10.113, 11.231], [7.726, 2.593, 12.662], [0.571, 7.324, 5.389], [4.574, 1.642, 6.207], [4.758, 7.742, 8.227], [4.274, 4.346, 10.743], [1.196, 1.037, 10.418], [5.627, 0.518, 9.985], [8.395, 1.101, 12.558], [0.358, 5.767, 5.828], [10.5, 3.241, 9.854], [9.521, 6.061, 14.156], [5.62, 6.753, 7.29], [9.351, 6.058, 8.354], [2.726, 4.856, 10.306], [8.789, 5.028, 9.429], [4.083, 9.208, 5.813], [4.916, 5.3, 9.55], [0.316, 5.706, 13.124], [9.804, 0.37, 7.047], [9.675, 7.401, 9.177], [4.896, 7.964, 5.088], [0.142, 5.61, 7.448], [4.504, 1.344, 7.811], [9.183, 0.992, 9.999], [4.48, 4.385, 12.296], [0.369, 1.413, 7.751], [4.37, 0.25, 5.389], [6.372, 7.646, 15.06], [9.456, 5.36, 5.092], [3.105, 5.415, 15.833], [3.315, 7.041, 8.394], [4.284, 1.14, 15.461], [8.667, 0.149, 11.297], [8.207, 6.273, 7.24], [3.06, 4.377, 6.147], [7.349, 2.369, 6.836], [6.591, 7.393, 18.4], [9.96, 5.104, 23.856], [6.463, 7.911, 23.911], [8.227, 10.325, 19.759], [1.214, 9.062, 23.48], [9.962, 10.354, 23.857], [8.211, 3.812, 23.485], [9.967, 6.273, 20.293], [1.212, 7.593, 22.09], [1.21, 5.068, 21.898], [2.961, 5.105, 23.851], [0.871, 8.856, 17.925], [7.984, 1.118, 17.962], [2.962, 1.229, 22.381], [1.173, 4.484, 13.662], [8.214, 9.062, 23.484], [6.459, 2.662, 23.912], [6.461, 1.226, 22.387], [1.211, 3.813, 23.479], [8.209, 2.341, 22.098], [6.551, 0.873, 20.33], [2.963, 6.479, 22.381], [8.25, 4.912, 19.846], [4.72, 10.318, 21.899], [3.116, 9.029, 19.364], [2.963, 7.915, 23.907], [4.717, 5.069, 21.9], [4.712, 3.812, 23.482], [2.985, 6.127, 20.127], [2.922, 0.917, 20.312], [1.312, 9.95, 19.787], [8.212, 7.592, 22.095], [0.954, 6.204, 18.194], [6.795, 3.693, 16.344], [8.211, 5.065, 21.901], [1.152, 10.296, 16.43], [9.943, 7.544, 18.67], [3.011, 2.182, 18.66], [4.714, 7.593, 22.093], [9.96, 1.226, 22.384], [8.35, 8.886, 18.093], [9.9, 3.812, 19.669], [2.265, 8.86, 15.509], [6.771, 3.683, 19.334], [8.211, 10.316, 21.902], [6.229, 2.444, 17.79], [6.461, 5.103, 23.858], [4.476, 3.552, 18.046], [8.286, 6.248, 18.251], [4.767, 1.055, 18.465], [1.21, 10.318, 21.897], [8.365, 4.631, 15.426], [9.965, 7.914, 23.908], [4.726, 10.176, 19.865], [4.715, 9.062, 23.482], [1.21, 2.341, 22.09], [1.267, 4.842, 19.701], [6.269, 8.914, 19.596], [6.466, 6.181, 20.229], [9.999, 8.939, 20.101], [6.463, 6.476, 22.385], [4.712, 2.343, 22.092], [9.961, 6.477, 22.383], [6.462, 10.352, 23.86], [2.963, 10.355, 23.85], [1.516, 3.473, 18.084], [2.96, 2.665, 23.905], [4.92, 6.326, 18.152], [4.629, 4.948, 19.685], [3.0, 3.632, 20.101], [9.962, 2.664, 23.909], [9.833, 0.994, 20.147], [1.292, 0.823, 18.34], [10.028, 2.292, 18.069], [0.268, 1.536, 16.044], [2.998, 1.106, 16.493], [9.693, 8.323, 13.852], [1.569, 3.528, 15.625], [4.878, 4.757, 14.678], [2.851, 7.241, 17.317], [4.207, 1.385, 12.357], [5.802, 1.084, 16.097], [9.76, 4.03, 16.591], [1.011, 7.204, 13.079], [9.868, 9.535, 15.581], [9.987, 9.821, 11.908], [3.272, 8.609, 13.582], [7.745, 10.07, 16.261], [6.946, 6.148, 15.307], [6.166, 2.3, 12.694], [4.186, 0.007, 14.305], [4.957, 7.39, 14.332]]}, "structure_after_r2SCAN": {"cell_angstrom": [10.5, 10.5, 29.0], "elements": "Si Si Si O O O O O Si O O O O O O O O O Si O Si O O O Si O O O O O Si O Si O O Si Si O Si Si Si O O O Si O O O Si O O Si O Si Si O O O O O O O O Si O O O Si Si O Si Si Hf O O Hf Hf O Hf O O O O O O Hf O Hf O Hf Hf O O Hf Hf O O O O Hf O O Hf O O O O Hf Hf Hf O Hf O O O O O Hf O O O O O Hf O Hf Hf O Hf O O O Hf O Hf O O O O O Hf O O O O Y O O Y La La La La O O O O O Y Y O O O O", "tags": "10100011001001011011010010101011010110001111011001101101000110010101100012212221222112122222121212221112112111221111212111212122111122222121112111111111111111111111", "positions_angstrom": [[6.025, 9.444, 10.533], [5.356, 6.507, 5.707], [5.435, 1.792, 9.048], [4.18, 5.397, 5.546], [1.628, 4.806, 5.475], [1.114, 8.47, 7.641], [4.631, 2.742, 10.13], [6.427, 8.064, 16.391], [8.049, 5.33, 5.919], [6.78, 2.412, 8.372], [0.988, 9.014, 10.039], [6.089, 2.103, 5.855], [2.906, 4.525, 7.77], [4.137, 2.24, 14.558], [0.042, 10.028, 5.843], [8.35, 3.349, 11.318], [7.756, 8.348, 14.229], [6.75, 5.894, 5.114], [3.368, 5.502, 8.942], [7.654, 9.489, 10.823], [1.043, 8.726, 6.049], [5.63, 8.254, 9.498], [2.514, 9.02, 5.49], [9.442, 9.755, 8.175], [0.154, 1.698, 9.416], [4.476, 9.098, 7.393], [5.086, 9.384, 11.81], [7.927, 3.803, 6.428], [2.295, 9.989, 12.26], [8.487, 1.21, 6.624], [9.53, 4.202, 10.627], [8.692, 3.228, 13.88], [0.017, 8.71, 8.799], [10.246, 5.231, 11.626], [3.513, 2.834, 5.834], [1.135, 10.114, 11.201], [7.872, 2.576, 12.672], [0.571, 7.324, 5.389], [4.574, 1.642, 6.207], [4.758, 7.742, 8.227], [4.257, 4.292, 10.721], [1.304, 1.025, 10.373], [5.742, 0.488, 9.963], [8.254, 0.992, 12.476], [0.358, 5.767, 5.828], [10.585, 3.241, 9.816], [9.892, 5.882, 14.189], [5.62, 6.753, 7.29], [9.351, 6.058, 8.354], [2.722, 4.844, 10.294], [8.821, 5.005, 9.421], [4.083, 9.208, 5.813], [4.913, 5.249, 9.531], [0.577, 5.53, 13.03], [9.804, 0.37, 7.047], [9.675, 7.401, 9.174], [4.896, 7.964, 5.088], [0.142, 5.61, 7.448], [4.504, 1.344, 7.811], [9.278, 0.991, 10.001], [4.471, 4.339, 12.26], [0.369, 1.413, 7.751], [4.37, 0.25, 5.389], [6.609, 7.381, 14.883], [9.456, 5.36, 5.092], [3.394, 5.089, 15.682], [3.315, 7.041, 8.394], [4.565, 0.833, 15.342], [8.761, 0.101, 11.257], [8.207, 6.273, 7.24], [3.06, 4.377, 6.147], [7.349, 2.369, 6.836], [6.933, 6.988, 18.172], [10.32, 4.667, 23.637], [6.823, 7.474, 23.692], [8.577, 9.91, 19.553], [1.573, 8.625, 23.261], [10.322, 9.916, 23.638], [8.57, 3.374, 23.266], [10.295, 5.874, 20.064], [1.572, 7.155, 21.871], [1.57, 4.63, 21.679], [3.32, 4.667, 23.632], [1.187, 8.48, 17.7], [8.321, 0.741, 17.772], [3.322, 0.791, 22.162], [1.427, 4.259, 13.426], [8.573, 8.624, 23.265], [6.818, 2.224, 23.693], [6.82, 0.788, 22.168], [1.571, 3.375, 23.26], [8.569, 1.903, 21.879], [6.911, 0.452, 20.116], [3.322, 6.041, 22.162], [8.611, 4.524, 19.627], [5.08, 9.88, 21.68], [3.454, 8.64, 19.12], [3.322, 7.477, 23.688], [5.077, 4.631, 21.681], [5.072, 3.374, 23.263], [3.34, 5.727, 19.918], [3.267, 0.499, 20.094], [1.641, 9.546, 19.572], [8.572, 7.154, 21.876], [1.315, 5.824, 17.99], [7.154, 3.398, 16.23], [8.57, 4.627, 21.682], [1.466, 9.973, 16.248], [10.289, 7.146, 18.442], [3.354, 1.778, 18.46], [5.074, 7.155, 21.874], [10.319, 0.788, 22.165], [8.677, 8.479, 17.887], [10.252, 3.413, 19.482], [2.556, 8.569, 15.294], [7.118, 3.292, 19.174], [8.571, 9.878, 21.683], [6.576, 2.082, 17.63], [6.821, 4.665, 23.64], [4.825, 3.16, 17.845], [8.635, 5.822, 17.958], [5.137, 0.673, 18.29], [1.57, 9.88, 21.678], [8.689, 4.428, 15.421], [10.324, 7.476, 23.688], [5.073, 9.765, 19.65], [5.075, 8.625, 23.263], [1.569, 1.904, 21.871], [1.623, 4.443, 19.485], [6.601, 8.501, 19.375], [6.848, 5.798, 19.996], [10.347, 8.512, 19.894], [6.823, 6.038, 22.166], [5.072, 1.905, 21.873], [10.321, 6.039, 22.164], [6.822, 9.915, 23.641], [3.323, 9.917, 23.631], [1.86, 3.08, 17.899], [3.319, 2.227, 23.686], [5.263, 5.934, 17.937], [4.975, 4.551, 19.467], [3.358, 3.233, 19.898], [10.322, 2.226, 23.69], [10.185, 0.565, 19.94], [1.599, 0.444, 18.154], [10.365, 1.912, 17.88], [0.636, 1.223, 15.838], [3.339, 0.706, 16.407], [9.942, 8.104, 13.701], [1.806, 3.308, 15.446], [5.211, 4.443, 14.544], [3.192, 6.916, 17.101], [4.451, 1.243, 12.335], [6.105, 0.81, 15.901], [10.098, 3.702, 16.485], [1.28, 7.021, 12.919], [10.135, 9.259, 15.427], [10.118, 9.882, 11.921], [3.502, 8.368, 13.375], [8.025, 9.737, 16.109], [7.202, 5.891, 15.153], [6.297, 2.552, 12.884], [4.452, -0.251, 14.149], [5.199, 7.144, 14.144]]}, "run_times": ["melt and quench of 2 cells with the learned potential PET-MAD, 64 runs (164 atoms): 2,555 to 6,030 s each on 4 vCPUs (AMD EPYC, Intel Xeon).", "r²SCAN relaxation, 128 runs (164 atoms): 91 to 1,056 s each on 16 vCPUs (AMD EPYC, Intel Xeon).", "HSE06 single point, 4 runs (164 atoms): 394 to 1,043 s each on 16 vCPUs (AMD EPYC, Intel Xeon)."]}